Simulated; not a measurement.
{"formula": "TiPtSn", "space_group": "F-43m", "property": "relaxed structure and ground state", "method": {"name": "PBE", "program": "dft", "in_general": "The crystal is relaxed with density functional theory in a plane-wave PAW code, using PBE, a GGA functional, with spin. DFT starts from a learned potential's guess (PET-MAD or PET-OMat) where that lies near the starting structure, and from the starting structure too where the guess goes far. A few collinear magnetic orders are tried wherever a moment survives, and the relaxation keeps the starting symmetry unless such an order lowers it. All this is at 0 K, for perfectly ordered crystals, without zero-point energy, spin–orbit coupling, a Hubbard U or long-range dispersion forces."}, "structure": {"cell": {"a": 6.23}, "sites": [["Ti", "4a", 0, 0, 0], ["Pt", "4c", 0.25, 0.25, 0.25], ["Sn", "4b", 0.5, 0.5, 0.5]], "relaxed_in": "PBE", "starting_structure": "a measured one from the Crystallography Open Database", "before_relaxation": {"space_group": "F-43m", "cell": {"a": 6.16}, "sites": [["Ti", "4a", 0, 0, 0], ["Pt", "4c", 0.25, 0.25, 0.25], ["Sn", "4b", 0.5, 0.5, 0.5]]}}, "values": {"volume_Å3_per_atom": 20.15, "density_g_per_cm3": 9.93, "formation_energy_eV_per_atom": -0.822, "band_gap_eV": 0.78, "least_direct_gap_eV": 1.45, "magnetic_order": "none"}, "measured": ["Measured at an unlisted temperature: a = 6.160 Å (Palstra et al., Journal of Magnetism and Magnetic Materials 67, 331, 1987; COD 1522660). The relaxed volume is 3.5% larger."], "notes_on_the_results": {"notes": ["Relaxed TiPtSn: space group F-43m, 3 atoms in the primitive cell, 20.15 Å³ per atom, 9.93 g/cm³", "Neighbours: Ti has 4 Pt at 2.70 Å and 6 Sn at 3.11 Å. Pt has 4 Ti at 2.70 Å and 4 Sn at 2.70 Å. Sn has 4 Pt at 2.70 Å and 6 Ti at 3.11 Å.", "Formation energy: −0.822 eV per atom, from hcp Ti (space group P6_3/mmc), fcc Pt (space group Fm-3m) and grey Sn (space group Fd-3m).", "Magnetism: no moments survive from a start with parallel spins.", "Band gap (PBE): 0.78 eV, indirect, from Γ to X. The least direct gap is 1.45 eV, at a point near k = (0.28, 0.28, 0). Here k is in the reciprocal axes of the conventional cell."]}, "run_times": {"this_calculation": ["PBE single point, 3 runs (3 atoms): from 4 s (6×6×6 k-mesh, spin-polarised) to 7 s (9×9×9 k-mesh) on 4 vCPUs (Intel Xeon), summing to 17 s.", "PBE relaxation (3 atoms, 7×7×7 k-mesh, 4 steps): 12 s on 4 vCPUs (Intel Xeon).", "PBE single point with band energies, 3 runs (3 atoms, 7×7×7 k-mesh): from 3 s (bands at 11 k-points) to 6 s (bands at 73 k-points) on 4 vCPUs (Intel Xeon), summing to 14 s.", "Together these used 2.9 vCPU-minutes."]}}